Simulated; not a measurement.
{"formula": "Sr3ZnAs3", "space_group": "Cmce", "property": "plasma frequency and Fermi velocity", "method": {"name": "r²SCAN+rVV10", "program": "The DFT code and BoltzTraP2 26.3.1", "known_error": "In our tests on 28 metals, its plasma frequencies missed the measured ones by 13% in the median and were mostly too high, most of all in the magnets Fe and FeSn, at 1.7 and 2.6 times the measured."}, "notes": ["BoltzTraP2 interpolated the bands from 898 irreducible k-points. The sums over the Fermi surface are at 300 K, without spin–orbit coupling. The plasma frequency is Drude's, unscreened. All electrons are taken to have one mean free path λ, which isn't calculated. Correlations that make electrons heavier are left out."], "structure": {"cell": {"a": 19.09, "b": 6.457, "c": 12.738}, "sites": [["Sr", "8f", 0, 0.1939, 0.1459], ["Sr", "16g", 0.1736, 0.2029, 0.8693], ["Zn", "8d", 0.4157, 0, 0], ["As", "8f", 0, 0.2144, 0.393], ["As", "16g", 0.1608, 0.2106, 0.6194]], "relaxed_in": "r²SCAN+rVV10", "starting_structure": "a calculated one from the Alexandria database"}, "values": {"plasma_frequency_eV": 1.89, "rms_fermi_velocity_1e5_m_per_s": 2.43, "resistivity_times_mean_free_path_1e-16_ohm_m2": 36.1, "lowest_plasma_frequency_eV": 1.69, "highest_plasma_frequency_eV": 2.2, "resistivity_times_mean_free_path_along_best_axis_1e-16_ohm_m2": 25.5, "resistivity_times_mean_free_path_along_worst_axis_1e-16_ohm_m2": 47.6}, "ground_state": {"method": "r²SCAN+rVV10", "program": "dft", "energy_above_hull_meV_per_atom": 64, "magnetic_order": "none"}, "notes_on_the_results": {"notes": ["The plasma frequency is 2.20 eV along b, 1.72 along a and 1.69 along c, with a root mean square of 1.89. On their own k-mesh, these sums have 0.64 states per eV and atom at the Fermi level.", "The resistivity times λ is 25.5 × 10⁻¹⁶ Ω m² along b, 43.6 along a and 47.6 along c, with a harmonic mean of 36.1.", "The remaining notes are on the crystal's structure and ground state.", "The ground state's Fermi level lies about 0.5 eV below a gap of about 1.0 eV, with 4 holes between them for every 28 atoms."]}, "run_times": {"this_property": ["r²SCAN+rVV10 single point with band energies, 9 runs (28 atoms, 72 k-points): from 38 s (bands at 28 k-points) to 3.9 min (bands at 320 k-points) on 16 vCPUs, summing to 22 min.", "BoltzTraP2, band interpolation and Boltzmann transport, 5 runs (28 atoms, 12 bands): from 3 s (28 irreducible k-points) to 7 s (898 irreducible k-points) on 4 vCPUs (AMD EPYC), summing to 20 s.", "Together these used 6.0 vCPU-hours."]}}